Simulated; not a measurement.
{"formula": "CaSc5Se6", "space_group": "C2/m", "property": "optical response and colour of a metal", "method": {"name": "r²SCAN", "program": "dft", "known_error": "In our tests on 21 metals, its reflectance near 633 nm missed the measured one by 4 percentage points in the median, but by 19 to 28 in copper, TiN and AuAl₂, and in an earlier test by 38 in VN."}, "notes": ["The spectrum is that of independent particles, without local fields or spin–orbit coupling. The free electrons' damping isn't calculated, but taken as 0.1 eV. The transitions between bands are smeared by 0.1 eV, and their lifetimes, which would smooth peaks and dips, are left out.", "A reflectance is a flat surface's at normal incidence, and the colour is that of its mirror reflection in daylight. They and ε are means over polarisations. The film is free-standing and has that mean ε, and the sunlight is AM1.5G. The sphere is far smaller than the wavelength, and a value for a range is a mean over photon energy. The dip is the lowest clear local minimum from 390 to 750 nm, and its place is only rough.", "The lowest plasmon is taken as the first energy at which ε₁ rises through zero with an ε₂ under 2, or under 5 if that zero is sharp. The strongest peak of energy loss can lie far higher."], "values": {"unscreened_plasma_energy_of_free_electrons_eV": 3.97, "least_unscreened_plasma_energy_over_polarisations_eV": 3.27, "polarisation_of_plasmon_and_onset": "in the direction in which the crystal conducts best", "lowest_plasmon_eV": 2.25, "interband_onset_eV": null, "width_of_clear_window_above_plasmon_eV": 0.0, "reflectance_percent": {"450 nm": 8, "550 nm": 19, "633 nm": 51, "650 nm": 55}, "permittivity_at_633_nm": {"ε1": -2.2, "ε2": 2.1}, "dip_in_reflectance": {"wavelength_nm": 490, "reflectance_percent": 5}, "interband_ε2": {"0.5 eV": 58, "0.75 eV": 11, "1 eV": 4.5, "1.25 eV": 2.9, "1.5 eV": 2.5, "2 eV": 1.8, "3 eV": 0.89, "5 eV": 7.8}, "plasmonic_quality_−ε1/ε2_at_633_nm": 1.1, "colour_CIELAB": {"L*": 56, "a*": 33, "b*": 38, "C*": 51}, "sunlight_absorbed_by_an_opaque_piece_percent": 43, "daylight_through_a_10_nm_film_percent": 85, "width_of_hyperbolic_range_eV": 0.0, "absorption_of_a_small_sphere_in_water_um2_per_um3": {"400 to 700 nm": 27, "700 to 1350 nm": 18}, "mean_interband_ε2_from_800_to_2500_nm": 10}, "structure": {"cell": {"a": 6.76, "b": 11.714, "c": 6.784, "beta": 109.5}, "sites": [["Ca", "2a", 0, 0, 0], ["Sc", "2d", 0, 0.5, 0.5], ["Sc", "4g", 0, 0.3345, 0], ["Sc", "4h", 0, 0.1594, 0.5], ["Se", "4i", 0.258, 0, 0.7487], ["Se", "8j", 0.2434, 0.3284, 0.7427]], "relaxed_in": "r²SCAN", "starting_structure": "a calculated one from the Alexandria database"}, "ground_state": {"method": "r²SCAN", "program": "dft", "energy_above_hull_meV_per_atom": 51, "magnetic_order": "none"}, "notes_on_the_results": {"notes": ["The free electrons' plasma energy is 3.97 eV (4.5 at 55° from a, 4.0 along b and 3.3 at 35° from c). The plasmon is given for light polarised in the direction in which the crystal conducts best. With the transitions between bands, the lowest plasmon lies at 2.25 eV, where that polarisation's ε₁ rises through zero and ε₂, with the free electrons' part, is 1.3.", "Up to 8 eV, the mean ε₂ of the transitions between bands has local peaks of 8.3 at 5.4 eV and 7.5 at 7.4 eV. For light polarised in the direction in which the crystal conducts best, the ε₂ of the transitions between bands is already over 1 at 0.3 eV, the lowest energy that is looked at, so no onset is given. But it falls under 1 higher up. Counting only energies below 5 eV, it stays there longest from 2.34 eV, and that stretch ends at 3.06 eV. It is over 1 at the plasmon, so no clear window, in which it would stay under 1, opens there.", "At 633 nm, depending on the polarisation, the reflectance runs from 49 to 53%, a contrast of 3 points by the unrounded values.", "Between 0.5 and 5 eV, a small sphere of it in water absorbs with its most prominent peak at 1.85 eV, where its cross-section for each volume is 81 μm² per μm³ and ε is −3.0 + 2.3i for the polarisation that absorbs most. The sphere's plasmon needs ε₁ near −3.5 and a small ε₂."]}, "run_times": {"this_property": ["r²SCAN single point with independent-particle optics (12 atoms, 294 k-points, 186 bands, k·p interpolation between the k-points): 89 s on 16 vCPUs (AMD EPYC)."]}}